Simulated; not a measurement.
{"step": "CH2CHCHCO* → CHCHCHCO* + H*", "face": "Rh(211)", "about": "Part of a network of reactions for the thermal atomic layer deposition of Rh on itself. The slab was cut from the crystal at rev-vdW-DF2's lattice (a = 3.811 Å), and is 8.4 Å thick, with its lowest 50% of atoms held. It has (111) terraces three atoms wide, between (100) steps. In rev-vdW-DF2's tests of this slab with Cl, CO and an adatom, a finer k-mesh than the energies' moved an energy of adsorption by up to 0.02 eV (1.3%), a wider cell (where the site was the same) by 0.006 eV (0.4%), and more held layers by 0.03 eV (1.7%), where the percentages are of those energies' mean size. The clean slab has no moment in rev-vdW-DF2, but r²SCAN+rVV10 has a magnetic state that is 2 meV an atom lower, which isn't used.", "method": "Plane-wave PAW DFT in our DFT code. rev-vdW-DF2 made the structures and vibrations, from starts that learned potentials proposed, and r²SCAN+rVV10, optB88-vdW and RPBE are single points on those structures. optB88-vdW is close kin to rev-vdW-DF2, so their agreement shows little, and RPBE has no dispersion, so it binds large fragments too weakly. A star marks what is adsorbed. Each fragment is alone in its cell on a clean face, where a film that grows is crowded and rough. Energies are electronic, with no zero-point energy unless they say so. The slab is Rh72, with its lowest 36 atoms held, in a cell of 1.07 nm² by 25 Å, with a dipole correction. Its k-mesh is 2×2 shifted for structures and 3×3 for energies, which are extrapolated from a Gaussian smearing of 0.2 eV. Each energy had a search for lower electronic states. rev-vdW-DF2's also tested for a magnet, and the other methods have spin only where it found one. Wavenumbers are with the slab held still, so by the reduced mass the stretch of a bond to one of its atoms is too low, by up to about half where that atom is much the lighter. Reactants and products are each at their lowest found, and apart, from runs that aren't among those timed here. Free molecules and solids were relaxed in rev-vdW-DF2 too, in cells and meshes of their own, and each method has one cutoff for them and the slab. Atoms count as bonded within 1.22 times the sum of their covalent radii plus 0.1 Å, and hollows of different stacking aren't told apart.", "search": "The learned potential PET-MAD began 18 scans and 40 guesses with the bonds half made, and refined the lowest, which it also tried at 24 other places. Another learned potential climbed from 32 copies of the lowest tops. DFT tried 3 of the lowest paths, and a lower one may exist. Moves between sites and conformers are taken to be faster than the step. One calculator jumped between all these structures, which is the likely cause of any warning on its trajectory's energy.", "known_errors": ["Against 15 barriers of small molecules on Ru, Rh, Ir and NiAl, derived from measurements (three are those of functionals that match molecular beams, one of them RPBE), the mean absolute error was 0.41 eV (46% of the mean size) in rev-vdW-DF2, 0.50 (55%) in r²SCAN+rVV10, 0.35 (39%) in optB88-vdW and 0.16 (18%) in RPBE. On average rev-vdW-DF2 put the 7 from the gas 0.56 eV (77%) too low, the 5 splittings on the surface 0.29 eV (31%) too low and the 3 recombinations 0.28 eV (22%) too high. In rev-vdW-DF2, 29 differences between them of over 0.2 eV (0.87 on average) were 58% off, and 86% had the right sign. So rev-vdW-DF2 missed our pass mark (0.2 eV and 25%, with differences under 50% off and 85% right in sign). RPBE met it. Trends between faces are barely tested. No measured case had a halogen, a precursor or a large ligand, or was on Mo or a silicide.", "A random 162 steps were searched again on PET-MAD alone, about three times as hard and from another seed. In rev-vdW-DF2 its top was over 0.1 eV lower (about 14% of a typical barrier) in 24, and that much higher in 11. Only 10 of the lower ones were converged saddles that lead to the products, and those were at most 0.5 eV lower.", "As a test of the program alone, VASP made r²SCAN+rVV10 single points on the same structures for 1099 steps of smaller fragments without spin. Its barriers differed from our DFT code's by a mean 0.004 eV (0.6% of their mean size), and by at most 0.03."], "outcome": "The top is a saddle that was converged on DFT's forces, with a negative curvature along its mode. DFT relaxations from its two sides gave the structures before and after it. Those could stop at 0.05 eV/Å, so either may be a shelf and no true minimum.", "top_above_the_reactants_eV": {"rev-vdW-DF2": 0.58, "r²SCAN+rVV10": 0.55, "optB88-vdW": 0.71, "RPBE": 0.82, "range": "0.27 eV, 41% of their mean size (0.16 eV without RPBE)"}, "top_above_the_free_molecule_eV": {"rev-vdW-DF2": -2.59, "r²SCAN+rVV10": -3.11, "optB88-vdW": -2.35, "RPBE": -0.81, "range": "2.30 eV, 104% of their mean size (0.76 eV without RPBE)", "signs": "agree"}, "reaction_energy_eV": {"rev-vdW-DF2": -0.11, "r²SCAN+rVV10": -0.19, "optB88-vdW": -0.02, "RPBE": 0.11, "range": "0.30 eV, 279% of their mean size (0.17 eV without RPBE)", "signs": "differ, but only by RPBE's"}, "rates": {"about": "By transition-state theory, at kT/h over the highest in free energy of the top and the two sides, with no tunnelling, diffusion or count of equivalent paths. Where two fragments meet, a constant is per site, and is to be multiplied by both coverages. The adsorbate's atoms vibrate harmonically on a rigid slab, with imaginary modes and those under 50 cm⁻¹ raised to that, which understates the entropy of what is loosely bound.", "°C": [200, 300, 400], "forward": {"rev-vdW-DF2_zero_point_change_to_the_top_eV": -0.19, "rev-vdW-DF2_prefactor_over_the_top_at_300_°C_per_s": "3.3e+12", "log10_rate_constant_per_s": {"rev-vdW-DF2": [8.4, 9.2, 9.7], "r²SCAN+rVV10": [8.6, 9.4, 9.9], "optB88-vdW": [7.0, 8.0, 8.7], "RPBE": [5.8, 7.0, 7.9], "range": [2.8, 2.4, 2.0], "range_without_RPBE": [1.6, 1.4, 1.2]}}, "backward": {"rev-vdW-DF2_zero_point_change_to_the_top_eV": -0.05, "rev-vdW-DF2_prefactor_over_the_top_at_300_°C_per_s": "7.9e+12", "log10_rate_constant_per_s": {"rev-vdW-DF2": [6.1, 7.3, 8.2], "r²SCAN+rVV10": [5.5, 6.8, 7.8], "optB88-vdW": [5.7, 7.0, 7.9], "RPBE": [5.8, 7.1, 8.0], "range": [0.6, 0.5, 0.4], "range_without_RPBE": [0.6, 0.5, 0.4]}}, "from_the_gas": {"about": "Of an ideal gas that is trapped at every collision, and then either leaves or takes this step, on 15 sites a nm².", "collisions_per_site_and_s_at_10_Pa": [9800.0, 8900.0, 8200.0], "log10_chance_per_collision": {"rev-vdW-DF2": [0.0, 0.0, 0.0], "r²SCAN+rVV10": [0.0, 0.0, 0.0], "optB88-vdW": [0.0, 0.0, 0.0], "RPBE": [0.0, 0.0, -0.1], "range": [0.0, 0.0, 0.1], "range_without_RPBE": [0.0, 0.0, 0.0]}}}, "in_rev-vdW-DF2": {"apart": {"CH2CHCHCO*": "C to 1 Rh (×3); C to 2 Rh; O to 1 Rh", "CHCHCHCO*": "C to 2 Rh; C to 1 Rh (×3); O to 1 Rh", "H*": "H to 2 Rh"}, "along_the_path": {"before": {"eV_against_the_top_on_the_structures_mesh": -0.66, "parting_C1–H2_Å": 1.1, "bonded": "C to 1 Rh (×3); C to 2 Rh; O to 1 Rh"}, "top": {"eV_against_the_top_on_the_structures_mesh": 0.0, "parting_C1–H2_Å": 1.52, "bonded": "C to 2 Rh; H to 2 Rh; C to 1 Rh (×3); O to 1 Rh"}, "after": {"eV_against_the_top_on_the_structures_mesh": -0.51, "parting_C1–H2_Å": 3.04, "bonded": "C to 2 Rh; H to 3 Rh; C to 1 Rh (×3); O to 1 Rh"}}, "at_the_top": {"bonds_to_the_slab_Å": {"C1–Rh(s)": [2.1, 2.1], "H2–Rh(s)": [1.82, 1.9], "C4–Rh(s)": [2.24], "C6–Rh(s)": [2.13], "C8–Rh(s)": [1.98], "O9–Rh(s)": [2.15]}, "own_bonds_Å": {"C1–H3": 1.1, "C1–C4": 1.43, "C4–H5": 1.1, "C4–C6": 1.45, "C6–H7": 1.1, "C6–C8": 1.47, "C8–O9": 1.26}, "bader_charge_e": -0.55, "bader_charges_e": {"C1": -0.23, "H2": 0.01, "H3": 0.06, "C4": -0.06, "H5": 0.06, "C6": -0.08, "H7": 0.06, "C8": 0.69, "O9": -1.04}, "work_function_eV": {"clean": 5.15, "with_it": 4.72}, "d_band_centre_of_the_bonded_atoms_when_clean_eV": -1.78, "largest_move_of_a_slab_atom_Å": 0.12, "wavenumbers_cm-1": "783i 124 163 238 293 330 349 409 445 477 532 582 686 779 840 898 923 1029 1064 1140 1224 1286 1363 1411 2992 3003 3025", "structure_Å": "C1 0.00 0.00 0.81; H2 1.18 0.78 0.25; H3 -0.58 0.79 1.29; C4 0.41 -1.11 1.62; H5 -0.10 -1.20 2.59; C6 1.62 -1.90 1.52; H7 1.92 -2.42 2.44; C8 2.75 -1.48 0.69; O9 3.91 -1.32 1.15; Rh(s) 0.34 0.21 -1.26; Rh(s) -1.12 -1.62 0.07; Rh(s) 2.82 1.09 -0.65; Rh(s) 1.00 -3.31 0.05; Rh(s) 2.46 -1.53 -1.27; Rh(s) 4.90 -0.69 -0.65"}}, "notes": ["No barrier was sought between the gas and its adsorbed state."], "run_times": ["a search for a fragment's poses with the learned potential PET-MAD (81 atoms): 558 s on 16 vCPUs (AMD EPYC).", "a search for a step's saddles with the learned potential PET-MAD (81 atoms): 804 s on 16 vCPUs (Intel Xeon).", "rev-vdW-DF2 search for a saddle and its ends in our DFT code, with the learned potential PET-MAD choosing the steps (81 atoms): 6,308 s on 16 vCPUs (Intel Xeon).", "rev-vdW-DF2 relaxation of a slab in our DFT code (72 atoms): 34 s on 16 vCPUs (AMD EPYC).", "rev-vdW-DF2 single point on a slab in our DFT code, with a search for lower electronic states, 3 runs (72 to 81 atoms): 25 to 409 s each on 16 vCPUs (AMD EPYC).", "r²SCAN+rVV10 single point on a slab in our DFT code, with a search for lower electronic states, 2 runs (72 to 81 atoms): 122 to 176 s each on 16 vCPUs (AMD EPYC).", "optB88-vdW single point on a slab in our DFT code, with a search for lower electronic states, 2 runs (72 to 81 atoms): 38 to 91 s each on 16 vCPUs (AMD EPYC).", "RPBE single point on a slab in our DFT code, with a search for lower electronic states, 2 runs (72 to 81 atoms): 29 to 185 s each on 16 vCPUs (AMD EPYC, Intel Xeon).", "searches for saddles and their ends with a learned potential, and not DFT (81 atoms): 23 s on one shared H100.", "rev-vdW-DF2 force constants of an adsorbate by finite differences in our DFT code, 2 runs (81 atoms): 549 to 919 s each on 16 vCPUs (AMD EPYC)."]}